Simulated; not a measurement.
{"series": "Wet etching of Ge(GeH₃)₂(OH)–H, with 3 further water molecules", "what_changes": "the etchant", "about": "These values are gathered from the members' own records, and the series may have further members that aren't given here. A pair of members is compared in the methods that have both. The methods disagree on it if two put it in opposite orders, each by more than any stated margin, and it's otherwise too close to tell if one is within that margin. Signs are counted likewise. A percentage is null where the mean size is within the margin. Agreement between methods doesn't show that they're right.", "quantities": [{"quantity": "the free-energy barrier at 25 °C, in kJ/mol, as the largest rise from the separate reactants, their complex or an intermediate", "methods_and_checks": ["Each cluster is a free molecule, whose name gives the bond that breaks after a dash, or as atoms 1 and 2 of its SMILES, and one step's rate isn't a film's etch rate. The functionals' values are def2-TZVPD single points by PySCF 2.15.1, in SMD water unless another continuum is named, on B3LYP-D4's structures, which a learned potential proposed, and with B3LYP-D4's vibrations. Any CCSD(T) is Psi4 1.11's DLPNO, with MP2's correction to the basis limit and ωB97M-V's solvation. The separate reactants are the cluster alone, and the etchant with its waters, each at 1 mol/L but for water, which is pure. Every method's barrier is along the path whose top is the lowest found by ωB97M-V, though it may start from a minimum beside that path, and every method's highest free energy is on that same path, which needn't be the lowest by the other methods. These calculations missed their check against measurements. ωB97M-V's barriers are 13 kJ/mol (17%) off on average for molecules in water, and order 49 of 53 clearly different pairs rightly, but its differences are about as far off as the measured ones are large. Against films' etch rates it's 27 kJ/mol (30%) off for Si, Ge and their compounds, and 44 (54%) too low for metals' oxides. It orders only 24 of 35 clear pairs of films rightly, and wrongly makes nitride faster than silica in dilute HF, and Ge slower than Si in H₂O₂.", {"for": ["OH⁻"], "about": "Water's own path also runs in such a bath, so a barrier above water's doesn't mean that this etchant slows the step."}, {"for": ["H₂O₂, as an oxidant", "HO₂⁻, as an oxidant", "peracetic acid, as an oxidant"], "about": "In our oxidations by peroxides, ωB97M-V is on average 14 kJ/mol (about 12% of the barrier) above CCSD(T) at 100 highest saddles whose O–O is over 1.7 Å, by up to 49, but on average level with it at 292 shorter ones. So a barrier with a long O–O is probably too high, and its choice between two mechanisms with unlike O–O lengths is unreliable."}, {"for": ["H₂O₂, as an oxidant", "HO₂⁻, as an oxidant", "peracetic acid, as an oxidant"], "about": "The products' complex is the lowest oxidised form that was found, which may lie further steps beyond the last saddle."}], "members": [{"member": "water", "note": "Direct.", "ωB97M-V": 160.9, "PBE0-D3(BJ)": 147.9, "r²SCAN-D4": 134.7, "LC-ωPBE-D3(BJ)": 160.7, "ωB97M-V in C-PCM": 175.6}, {"member": "OH⁻", "note": "Associative. Its record lists a doubt.", "ωB97M-V": 98.5, "PBE0-D3(BJ)": 100.0, "r²SCAN-D4": 93.5, "LC-ωPBE-D3(BJ)": 107.9, "ωB97M-V in C-PCM": 93.9}, {"member": "HF", "note": "Direct.", "ωB97M-V": 125.9, "PBE0-D3(BJ)": 117.2, "r²SCAN-D4": 102.8, "LC-ωPBE-D3(BJ)": 130.6, "ωB97M-V in C-PCM": 129.0}, {"member": "F⁻", "note": "Direct. Its record lists a doubt.", "ωB97M-V": 145.5, "PBE0-D3(BJ)": 145.3, "r²SCAN-D4": 135.5, "LC-ωPBE-D3(BJ)": 156.8, "ωB97M-V in C-PCM": 142.4}, {"member": "HF₂⁻", "note": "Associative.", "ωB97M-V": 126.0, "PBE0-D3(BJ)": 121.8, "r²SCAN-D4": 105.6, "LC-ωPBE-D3(BJ)": 135.4, "ωB97M-V in C-PCM": 124.3}, {"member": "H₂O₂, as an oxidant", "note": "Oxidation in one step. Its record lists a doubt.", "ωB97M-V": 153.7, "PBE0-D3(BJ)": 119.5, "r²SCAN-D4": 78.8, "LC-ωPBE-D3(BJ)": 176.8, "ωB97M-V in C-PCM": 158.0}, {"member": "HO₂⁻, as an oxidant", "note": "Oxidation in one step. Its record lists a doubt.", "ωB97M-V": 129.7, "PBE0-D3(BJ)": 113.4, "r²SCAN-D4": 82.2, "LC-ωPBE-D3(BJ)": 156.6, "ωB97M-V in C-PCM": 121.9}, {"member": "peracetic acid, as an oxidant", "note": "Oxidation in one step. Its record lists a doubt.", "ωB97M-V": 114.5, "PBE0-D3(BJ)": 85.2, "r²SCAN-D4": 52.8, "LC-ωPBE-D3(BJ)": 133.0, "ωB97M-V in C-PCM": 123.9}], "agreement": {"margin": 4.0, "all methods": {"on_each_member's_sign": {"agree": 8, "disagree": 0}, "on_each_pair's_order": {"agree": 12, "disagree": 10, "too_close_to_tell": 6}}, "PBE0-D3(BJ) against ωB97M-V": {"on_each_member's_sign": {"agree": 8, "disagree": 0}, "on_each_pair's_order": {"agree": 20, "disagree": 2, "too_close_to_tell": 6}, "mean_difference": -13.0, "mean_absolute_difference_as_percent_of_the_mean_size": 10.2, "mean_absolute_difference_in_changes_between_members_as_percent_of_their_mean_size": 62.7}, "r²SCAN-D4 against ωB97M-V": {"on_each_member's_sign": {"agree": 8, "disagree": 0}, "on_each_pair's_order": {"agree": 17, "disagree": 6, "too_close_to_tell": 5}, "mean_difference": -33.6, "mean_absolute_difference_as_percent_of_the_mean_size": 25.5, "mean_absolute_difference_in_changes_between_members_as_percent_of_their_mean_size": 119.7}, "LC-ωPBE-D3(BJ) against ωB97M-V": {"on_each_member's_sign": {"agree": 8, "disagree": 0}, "on_each_pair's_order": {"agree": 20, "disagree": 1, "too_close_to_tell": 7}, "mean_difference": 12.9, "mean_absolute_difference_as_percent_of_the_mean_size": 9.8, "mean_absolute_difference_in_changes_between_members_as_percent_of_their_mean_size": 44.7}, "ωB97M-V in C-PCM against ωB97M-V": {"on_each_member's_sign": {"agree": 8, "disagree": 0}, "on_each_pair's_order": {"agree": 23, "disagree": 0, "too_close_to_tell": 5}, "mean_difference": 1.79, "mean_absolute_difference_as_percent_of_the_mean_size": 4.6, "mean_absolute_difference_in_changes_between_members_as_percent_of_their_mean_size": 36.6}}}, {"quantity": "the path's highest free energy above the separate reactants at 25 °C, in kJ/mol", "methods_and_checks": ["Each cluster is a free molecule, whose name gives the bond that breaks after a dash, or as atoms 1 and 2 of its SMILES, and one step's rate isn't a film's etch rate. The functionals' values are def2-TZVPD single points by PySCF 2.15.1, in SMD water unless another continuum is named, on B3LYP-D4's structures, which a learned potential proposed, and with B3LYP-D4's vibrations. Any CCSD(T) is Psi4 1.11's DLPNO, with MP2's correction to the basis limit and ωB97M-V's solvation. The separate reactants are the cluster alone, and the etchant with its waters, each at 1 mol/L but for water, which is pure. Every method's barrier is along the path whose top is the lowest found by ωB97M-V, though it may start from a minimum beside that path, and every method's highest free energy is on that same path, which needn't be the lowest by the other methods. These calculations missed their check against measurements. ωB97M-V's barriers are 13 kJ/mol (17%) off on average for molecules in water, and order 49 of 53 clearly different pairs rightly, but its differences are about as far off as the measured ones are large. Against films' etch rates it's 27 kJ/mol (30%) off for Si, Ge and their compounds, and 44 (54%) too low for metals' oxides. It orders only 24 of 35 clear pairs of films rightly, and wrongly makes nitride faster than silica in dilute HF, and Ge slower than Si in H₂O₂.", {"for": ["OH⁻"], "about": "Water's own path also runs in such a bath, so a barrier above water's doesn't mean that this etchant slows the step."}, {"for": ["H₂O₂, as an oxidant", "HO₂⁻, as an oxidant", "peracetic acid, as an oxidant"], "about": "In our oxidations by peroxides, ωB97M-V is on average 14 kJ/mol (about 12% of the barrier) above CCSD(T) at 100 highest saddles whose O–O is over 1.7 Å, by up to 49, but on average level with it at 292 shorter ones. So a barrier with a long O–O is probably too high, and its choice between two mechanisms with unlike O–O lengths is unreliable."}, {"for": ["H₂O₂, as an oxidant", "HO₂⁻, as an oxidant", "peracetic acid, as an oxidant"], "about": "The products' complex is the lowest oxidised form that was found, which may lie further steps beyond the last saddle."}], "members": [{"member": "water", "ωB97M-V": 160.9, "PBE0-D3(BJ)": 147.9, "r²SCAN-D4": 134.7, "LC-ωPBE-D3(BJ)": 160.7, "ωB97M-V in C-PCM": 175.6}, {"member": "OH⁻", "ωB97M-V": 98.5, "PBE0-D3(BJ)": 100.0, "r²SCAN-D4": 93.5, "LC-ωPBE-D3(BJ)": 107.9, "ωB97M-V in C-PCM": 93.9}, {"member": "HF", "ωB97M-V": 125.9, "PBE0-D3(BJ)": 117.2, "r²SCAN-D4": 102.8, "LC-ωPBE-D3(BJ)": 130.6, "ωB97M-V in C-PCM": 129.0}, {"member": "F⁻", "ωB97M-V": 145.5, "PBE0-D3(BJ)": 145.3, "r²SCAN-D4": 135.5, "LC-ωPBE-D3(BJ)": 156.8, "ωB97M-V in C-PCM": 142.4}, {"member": "HF₂⁻", "ωB97M-V": 126.0, "PBE0-D3(BJ)": 121.8, "r²SCAN-D4": 105.6, "LC-ωPBE-D3(BJ)": 135.4, "ωB97M-V in C-PCM": 124.3}, {"member": "H₂O₂, as an oxidant", "ωB97M-V": 153.7, "PBE0-D3(BJ)": 119.5, "r²SCAN-D4": 78.8, "LC-ωPBE-D3(BJ)": 176.8, "ωB97M-V in C-PCM": 158.0}, {"member": "HO₂⁻, as an oxidant", "ωB97M-V": 129.7, "PBE0-D3(BJ)": 113.4, "r²SCAN-D4": 82.2, "LC-ωPBE-D3(BJ)": 156.6, "ωB97M-V in C-PCM": 121.9}, {"member": "peracetic acid, as an oxidant", "ωB97M-V": 114.5, "PBE0-D3(BJ)": 85.2, "r²SCAN-D4": 52.8, "LC-ωPBE-D3(BJ)": 133.0, "ωB97M-V in C-PCM": 123.9}], "agreement": {"margin": 4.0, "all methods": {"on_each_member's_sign": {"agree": 8, "disagree": 0}, "on_each_pair's_order": {"agree": 12, "disagree": 10, "too_close_to_tell": 6}}, "PBE0-D3(BJ) against ωB97M-V": {"on_each_member's_sign": {"agree": 8, "disagree": 0}, "on_each_pair's_order": {"agree": 20, "disagree": 2, "too_close_to_tell": 6}, "mean_difference": -13.0, "mean_absolute_difference_as_percent_of_the_mean_size": 10.2, "mean_absolute_difference_in_changes_between_members_as_percent_of_their_mean_size": 62.7}, "r²SCAN-D4 against ωB97M-V": {"on_each_member's_sign": {"agree": 8, "disagree": 0}, "on_each_pair's_order": {"agree": 17, "disagree": 6, "too_close_to_tell": 5}, "mean_difference": -33.6, "mean_absolute_difference_as_percent_of_the_mean_size": 25.5, "mean_absolute_difference_in_changes_between_members_as_percent_of_their_mean_size": 119.7}, "LC-ωPBE-D3(BJ) against ωB97M-V": {"on_each_member's_sign": {"agree": 8, "disagree": 0}, "on_each_pair's_order": {"agree": 20, "disagree": 1, "too_close_to_tell": 7}, "mean_difference": 12.9, "mean_absolute_difference_as_percent_of_the_mean_size": 9.8, "mean_absolute_difference_in_changes_between_members_as_percent_of_their_mean_size": 44.7}, "ωB97M-V in C-PCM against ωB97M-V": {"on_each_member's_sign": {"agree": 8, "disagree": 0}, "on_each_pair's_order": {"agree": 23, "disagree": 0, "too_close_to_tell": 5}, "mean_difference": 1.79, "mean_absolute_difference_as_percent_of_the_mean_size": 4.6, "mean_absolute_difference_in_changes_between_members_as_percent_of_their_mean_size": 36.6}}}, {"quantity": "the free energy of the whole reaction with the neutral reagent, between separate molecules with no explicit water at 25 °C, in kJ/mol", "methods_and_checks": ["Each cluster is a free molecule, whose name gives the bond that breaks after a dash, or as atoms 1 and 2 of its SMILES, and one step's rate isn't a film's etch rate. The functionals' values are def2-TZVPD single points by PySCF 2.15.1, in SMD water unless another continuum is named, on B3LYP-D4's structures, which a learned potential proposed, and with B3LYP-D4's vibrations. Any CCSD(T) is Psi4 1.11's DLPNO, with MP2's correction to the basis limit and ωB97M-V's solvation. The separate reactants are the cluster alone, and the etchant with its waters, each at 1 mol/L but for water, which is pure.", "Against eight measured equilibria, ωB97M-V's net reactions are 28 kJ/mol (109%) too favourable for the four in which HF replaces a borate's OH, and 6 (47%) off on average for the rest.", {"for": ["HF"], "about": "Against the NBS tables (Wagman et al., J. Phys. Chem. Ref. Data 11, Suppl. 2, 1982), ωB97M-V in SMD hydrates a lone HF 14 kJ/mol (43%) too weakly, and a water 4 kJ/mol (16%) too strongly, which by itself makes the side with HF too high."}], "members": [{"member": "water", "ωB97M-V": -18.6, "PBE0-D3(BJ)": -11.7, "r²SCAN-D4": -23.2, "LC-ωPBE-D3(BJ)": -14.1, "CCSD(T)": -15.0, "ωB97M-V in C-PCM": -20.7}, {"member": "HF", "ωB97M-V": -52.0, "PBE0-D3(BJ)": -42.6, "r²SCAN-D4": -57.4, "LC-ωPBE-D3(BJ)": -46.2, "CCSD(T)": -43.9, "ωB97M-V in C-PCM": -50.6}, {"member": "H₂O₂, as an oxidant", "ωB97M-V": -376.1, "PBE0-D3(BJ)": -369.9, "r²SCAN-D4": -372.4, "LC-ωPBE-D3(BJ)": -376.2, "CCSD(T)": -385.4, "ωB97M-V in C-PCM": -368.3}, {"member": "peracetic acid, as an oxidant", "ωB97M-V": -379.5, "PBE0-D3(BJ)": -370.9, "r²SCAN-D4": -366.3, "LC-ωPBE-D3(BJ)": -380.5, "CCSD(T)": -386.0, "ωB97M-V in C-PCM": -369.7}], "agreement": {"margin": 4.0, "all methods": {"on_each_member's_sign": {"agree": 4, "disagree": 0}, "on_each_pair's_order": {"agree": 5, "disagree": 1}}, "PBE0-D3(BJ) against ωB97M-V": {"on_each_member's_sign": {"agree": 4, "disagree": 0}, "on_each_pair's_order": {"agree": 5, "disagree": 0, "too_close_to_tell": 1}, "mean_difference": 7.78, "mean_absolute_difference_as_percent_of_the_mean_size": 3.8, "mean_absolute_difference_in_changes_between_members_as_percent_of_their_mean_size": 0.8}, "r²SCAN-D4 against ωB97M-V": {"on_each_member's_sign": {"agree": 4, "disagree": 0}, "on_each_pair's_order": {"agree": 5, "disagree": 0, "too_close_to_tell": 1}, "mean_difference": 1.73, "mean_absolute_difference_as_percent_of_the_mean_size": 3.3, "mean_absolute_difference_in_changes_between_members_as_percent_of_their_mean_size": 4.6}, "LC-ωPBE-D3(BJ) against ωB97M-V": {"on_each_member's_sign": {"agree": 4, "disagree": 0}, "on_each_pair's_order": {"agree": 5, "disagree": 0, "too_close_to_tell": 1}, "mean_difference": 2.3, "mean_absolute_difference_as_percent_of_the_mean_size": 1.4, "mean_absolute_difference_in_changes_between_members_as_percent_of_their_mean_size": 1.8}, "CCSD(T) against ωB97M-V": {"on_each_member's_sign": {"agree": 4, "disagree": 0}, "on_each_pair's_order": {"agree": 5, "disagree": 0, "too_close_to_tell": 1}, "mean_difference": -1.02, "mean_absolute_difference_as_percent_of_the_mean_size": 3.3, "mean_absolute_difference_in_changes_between_members_as_percent_of_their_mean_size": 4.4}, "ωB97M-V in C-PCM against ωB97M-V": {"on_each_member's_sign": {"agree": 4, "disagree": 0}, "on_each_pair's_order": {"agree": 5, "disagree": 0, "too_close_to_tell": 1}, "mean_difference": 4.23, "mean_absolute_difference_as_percent_of_the_mean_size": 2.6, "mean_absolute_difference_in_changes_between_members_as_percent_of_their_mean_size": 3.0}}}]}